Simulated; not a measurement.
{"property": "adsorption energy beyond DFT", "adsorbate": "H2O", "adsorbate_name": "water", "adsorbate_formula": "H2O", "surface": "θ-TaN(0001), with a full layer of NH in the places of the next N", "series": ["Adsorption of the hydrides of C, N, O and F on θ-TaN(0001), with a full layer of NH in the places of the next N, changing the element", "Adsorption of water and the alcohols, ROH, on θ-TaN(0001), with a full layer of NH in the places of the next N, changing the group R", "Adsorption of OHx on θ-TaN(0001), with a full layer of NH in the places of the next N, changing the number of H", "Adsorption of oxidants on θ-TaN(0001), with a full layer of NH in the places of the next N, changing the oxidant", "Adsorption of H2O on NHx-ended nitrides, changing the nitride"], "definition": "The energy of the slab with one adsorbate, less those of the relaxed clean slab and the free adsorbate, so that a negative one means binding. It has no zero-point, thermal or spin–orbit term.", "slab": "The slab was cut from the bulk crystal, with 7 atomic layers, and Ta outermost on both sides. The lowest 3 are held at the bulk's places. Its cell has 48 Ta, 48 N and 12 H, and one adsorbate on one side, which is 1.12 per nm².", "structures": "A value beyond DFT is from single points on r²SCAN+rVV10's lattice and structures, and not at its own minimum. The structure with the adsorbate is the lowest found in which it stays whole, from poses that learned potentials proposed. No atom of it is within bonding distance of the surface. It donates 1 hydrogen bond.", "methods": {"RPA": "Exact exchange and the RPA's correlation on PBEsol's orbitals, with PAW, cutoffs of 570 eV for the orbitals and 200 eV for the response, and the DFT code's own corrections for that cutoff and for the mesh. It takes the whole slab, without spin, in a cell 26 Å high, with a shifted 2×2 mesh, and the free adsorbate in a box. The slab has Fermi–Dirac smearing of 0.1 eV.", "the functionals": "Plane-wave PAW DFT, with a dipole correction and Gaussian smearing of 0.2 eV, extrapolated to none. r²SCAN+rVV10 relaxed the slabs at a cutoff of 570 eV with a shifted 2×2 mesh, and their energies are single points with a shifted 3×3 mesh. rev-vdW-DF2 and vdW-DF2 each relaxed the lowest structure and its references again, with no search of its own (so a looser form may be lower in it) and with the slab scaled to its own lattice, at 510 eV (570 for vdW-DF2). The free adsorbate is in a box, at Γ with 0.01 eV of smearing. The DFT code's cutoffs are the middle of a smooth edge, and its single points have its search for lower electronic states. The slab's runs have no spin."}, "known_errors": {"beyond DFT": "This sort of face and adsorbate is unchecked against measurements. In tests of convergence alone, a finer mesh or a higher response cutoff moved the RPA by 0.01 eV (1%) on average.", "the functionals": "This sort of face wasn't checked against measurements. On others r²SCAN+rVV10 mostly bound small adsorbates too strongly, with mean errors of 23% for atoms, radicals and CO on bare metals, 31% for other molecules there and 41% on bare conducting compounds. Against the RPA on its own structures, on Cu, Ru, Mo and TiN, r²SCAN+rVV10 bound molecules more strongly by 0.42 eV on average (44%, in 38 cases), and atoms and radicals by 0.45 eV (12%, in 17). rev-vdW-DF2 did so by 21% and 13%. In 70 random cases, two searches that were at least as thorough as this one differed by over 0.05 eV in five (by up to 1.2 eV, or about 50%), and in a sixth only one of them found a minimum with the molecule whole. So a lower structure is missed in a few per cent or more. In 25 cases, 1.3 to 2 times the area moved the energy by 0.02 eV on average (1%), and 0.19 at most. On ten metallic faces two more held layers moved CO's and O's energies by 0.06 eV on average (2%), and by 0.13 at most."}, "notes": ["θ-TaN has the structure of WC, and isn't the usual hexagonal phase, ε. Barrier films are mostly cubic or amorphous. The full, ordered layer is an idealised ending."], "adsorption_energy_eV": {"RPA": -0.21, "r²SCAN+rVV10": -0.32, "rev-vdW-DF2": -0.24, "vdW-DF2": -0.23}, "agreement": "All the methods agree on the sign.", "structure": {"about": "In Å, from the slab's nearest atom, with z along the outward normal.", "cell_ang": [[10.15, 0.0, 0.0], [-5.075, 8.79, 0.0], [0.0, 0.0, 28.0]], "adsorbate": ["O 0.93 -1.65 1.61", "H 0.05 -1.60 1.98", "H 0.78 -1.63 0.65"], "nearest_atoms_of_the_slab": ["H 0.00 0.00 0.00", "H 0.00 -3.26 0.00", "H 2.67 -1.64 0.00", "N 0.01 -0.16 -1.00", "N 0.01 -3.12 -1.00", "N 2.57 -1.64 -1.01", "H -2.55 -1.64 0.01", "Ta -0.83 -1.64 -2.22", "Ta 1.70 -0.18 -2.24", "Ta 1.70 -3.10 -2.24", "H 2.55 1.28 0.01", "H 2.55 -4.56 0.01", "N -2.53 -1.64 -1.00", "N 2.55 1.29 -1.01", "N 2.55 -4.57 -1.01"]}, "run_times": ["the RPA on PBEsol's orbitals, in the DFT code, 2 runs (108 to 111 atoms): 184 to 190 s each on one H200.", "the RPA on PBEsol's orbitals, for the free adsorbate, in the DFT code (3 atoms): 14 s on one H200."]}